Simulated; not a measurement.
{"film": "TiAl", "face": "γ-TiAl(110)", "precursor": "TiF4", "co_reactants": ["Al(C2H5)3"], "about": "A calculated cycle of thermal atomic layer deposition (ALD), in growth on one face of the film itself, so it says nothing of nucleation on another material. Its values are calculated, and use a measurement only where they say so. The precursor and the process may never have been tried, and volatility wasn't calculated. * marks an adsorbed species, (g) a gas and (s) a solid. Formulas show which atoms are joined, and no multiple bonds.", "caveat": "In rev-vdW-DF2's tests of this slab with Cl, CO and an adatom, a finer k-mesh than the energies' moved an energy of adsorption by up to 0.02 eV (1.3%), a wider cell (where the site was the same) by 0.02 eV (1.4%), and more held layers by 0.09 eV (6.0%), where the percentages are of those energies' mean size. The film is taken to be this form of the crystal, though it may grow in another, or be amorphous. The clean slab has no moment in rev-vdW-DF2, but r²SCAN+rVV10 has a magnetic state that is 5 meV an atom lower, which isn't used.", "series": ["Thermal ALD on γ-TiAl(110) with Al(C2H5)3, in which the metal's precursor changes", "Thermal ALD on γ-TiAl(110) from TiF4, in which the co-reactant changes", "Thermal ALD from TiF4 and Al(C2H5)3, in which the film or its face changes"], "conditions": "TiF4 at 10 Pa for 2 s, then Al(C2H5)3 at 100 Pa for 10 s, each followed by 5 s in vacuum. Single Al(C2H5)3 units are in equilibrium with larger molecules, which are taken to land as such units with no barrier.", "method": {"slab": "The slab was cut from the crystal at rev-vdW-DF2's lattice (a = 2.808, c = 4.064 Å), and is 8.4 Å thick, with its lowest 57% of atoms held and Al outermost. Its indices are those of the usual four-atom cell, whose a is √2 times that one. In rev-vdW-DF2 it had the lowest surface energy, by only 1 to 3%, of 8 endings of 5 low-index faces that aren't polar, each in its smallest cell, at chemical potentials midway between those of the film's equilibria with its two neighbouring solids.", "dft": "Plane-wave PAW DFT in our DFT code. Each adsorbed fragment and each step was calculated alone on a slab about 11 to 14 Å wide. Learned potentials proposed poses and paths, and rev-vdW-DF2 gave the structures and the adsorbates' harmonic vibrations. r²SCAN+rVV10, optB88-vdW and RPBE are single points on those. optB88-vdW is close kin to rev-vdW-DF2, so their agreement shows little. RPBE has no dispersion, and can leave a molecule unbound on those structures, which acts as a false barrier to its landing, so its kinetics means little for bulky precursors. r²SCAN+rVV10 would make this slab a magnet, so for states with a moment it ran without spin, and rev-vdW-DF2's change with spin was added. ", "network": "The steps were listed by rule: the loss of each ligand, the scissions of small fragments, chosen transfers of H and of ligands, and the ways to volatile products. A step outside that list may be faster. A metal complex or silane that any of our cycles doses is taken only in the pose in which it lands, even where a step makes it on the face. Some have a form that is lower by 0.2 to about 2 eV, so such a step can be far too slow. No step here joins C* to C2*, which can matter. The co-reactant by itself runs on all this cycle's steps, which depend on the precursor's ligands, so its own deposit, and whether growth counts as self-limited, can differ greatly between cycles on one face.", "rates": "Harmonic transition-state theory, on the adsorbates' own modes less a saddle's lowest, with those under 50 cm⁻¹ raised to that, and ideal gases with their full entropy. There's no tunnelling, and equivalent paths count once. Diffusion and a molecule's landing in its adsorbed state are assumed to have no barrier. An atom joins or leaves a solid, with no barrier, as a bare adatom. On a flat face a lone one usually lies well above the solid, so the last ligand may leave more easily at a real step or island. A metal atom can also do so with one of the face's O, as at a kink, and in a further run with one halogen. Either can give etching, which may or may not be real. Where DFT's layers of a compound film's own elements, or of Al or Zn, gather into islands, atoms also pass straight between those and the solids, which can speed etching as well as growth, though a step's values are a lone adatom's. Other atoms first have to leave theirs.", "simulation": "Our own mean-field rate equations, with 15 sites a nm² and nothing fitted to measurements, ran from the clean face for up to 100 cycles. Residues can go on building up for thousands, so even a growth that isn't marked as still changing may later fall, or stop. By-products never return, one with a metal, Si or B but no C or H leaves no faster than its vapour pressure in that functional allows (where it isn't also a reactant, and the calculated solids and 100 Pa of O2 can make it up; RPBE's is often many powers of ten above the others', and can give false etching), and the face keeps its structure. In a cycle, residues stay on top and block the face, and a solid that their chemical potentials favour is only noted. The precursor was also run by itself, on the steps that all its cycles on this face share, and once more with its metal's carbides, nitrides, oxides and phosphides free to grow and one atomic layer of the film within reach. Any carbon of its own can also become graphite, with no barrier, in a third such run, and in no other. In those three its own O, and its N except on a nitride, are crowded as its other fragments are. No other solid has a surface of its own, so the model can miss the growth of an oxide that ends a real window. The cycles ended sooner only where they repeated exactly, or were very slow to integrate. Any others are marked as still changing if their deposit varied by over 5% plus 0.005 atoms a nm² in the last 30, unless they swing. A swing's mean can depend on the time steps. The metal and each calculated compound of the film's two elements can grow, with no barrier to nucleation or to mixing, though a bare metal atom reaches a compound only through its pure solid, and one atomic layer of the earlier film can react in each cycle, or in the whole of a reactant's run by itself. Many windows rest on that depth. Bare foreign adatoms that are under 1e-20 a site name no solid, unless the face also holds islands of them, or bare carbon chains.", "crowding": "A fragment's binding weakens as in DFT's layers of it, or of one with the same two or more atoms other than H, and steeply beyond the densest, which a small cell can make too sharp for a large ligand. Any other, and NH3, is raised by the layer's spreading pressure times its van der Waals footprint, and if it's volatile by at most its binding. Any attraction in DFT's layers is left out, unless single atoms gather into islands. A gas with a calculated vapour pressure counts as volatile above 1e-4 Pa, a sharp switch that can itself start or stop the growth. Only this cycle's own layers lend their curves, so another cycle on this face may crowd the same fragment differently. A molecule that may lie on top of the layer takes almost no room, so one that evaporates slowly can pile up past a layer. A metal complex's saddle is raised as its reactants are, and any other by the mean of its two sides. There are no hydrogen bonds between unlike species, so NH3 and H2O are hindered too much. In 5678 of our rev-vdW-DF2 calculations of a fragment or a saddle in a layer of another, made after this rule was chosen, the mean rise was 0.52 eV, and 0.80 eV by this rule, whose mean error was 0.50 eV (77% of the rises' mean size). 40% of those layers were of O, CO, Cl or F, and 75% on pure metals. A full layer can jam, since a step's products need their whole size in it, which can give a false lack of growth. Growth can be very sensitive to those sizes: making one residue 7% smaller cut one cycle's a hundredfold, and giving fragments that differ only in H their own sizes, in place of one, moved some onsets by over 200 K, in several functionals alike. The model also assumes that H crowds only H, that bare metal atoms crowd only each other, that a co-reactant's own O, N, halogen, Si, B, Al or Zn species crowd only each other (but for O beside a halide or oxide precursor), and that all the rest crowd each other. In DFT's layers those groups do crowd each other. The assumption stands in for a real layer's defects and for reactions on top of it, so the groups' amounts can add up to more than a real face holds. One further run has a single group."}, "checks_against_measurements": ["This model missed our pass mark against published processes (70% of each outcome right, and temperatures within 50 K, better than guessing their median and 75% in order). So did an earlier version, whose cases guided its changes. It ran at its own doses, on flat faces, and is fitted to no case, but wasn't built blind to any. Growth counted, self-limited or not, at any temperature that the paper tried, unless one foreign solid stayed favoured. The figures are rev-vdW-DF2's. Its new cases are too few for a pass. Of 6 processes that grew the metal, it grew it in 3, but all of those are just old cases with one more dose. In 6 that grew an oxide or a nitride, it grew no metal, but nothing else either. For 7 precursors, its temperatures of decomposition were a mean 219 K from the published ones (42% of the absolute temperature; +162 K with its sign), or 120 K (23%; +40 K) if their carbon can become graphite, against 85 K for guessing their median. Many of the published ones are only upper bounds, and one is disputed. On the old cases, which are no test of the changes, it grew the metal in 19 of the 24 that did (RPBE in 4, and rev-vdW-DF2 in 2 if every adsorbate crowds every other), and wrongly in 3 of the 11 that didn't. It was off by 78 K (16%; +58 K) in 18 lowest reported temperatures of growth, against 47 K for guessing, and by 267 K (50%; +255 K) in 8 of decomposition, or 126 K (24%; +37 K) with graphite, against 86 K. Temperatures outside 50 to 650 °C count as those ends, and without graphite 9 of the 15 precursors didn't decompose below 650 °C. Most of the processes that grew the metal burn the ligands of Ru, Rh or Ir, and none confirms the model's growth from a chloride, or of a silicide or an aluminide.", "Against the tabulated enthalpies of 26 whole reactions of 12 precursors (halides, carbonyls and RuO₄), for each molecule of precursor, the mean absolute error was 1.57 eV (47% of the mean size) in rev-vdW-DF2, 1.59 (47%) in r²SCAN+rVV10, 1.94 (57%) in optB88-vdW and 1.76 (52%) in RPBE. Every one was too far uphill in every method, so the methods' spread doesn't show this error. VASP repeated three of them in all but RPBE, and was a further 0.05 to 0.36 eV uphill (2% to 13% of the error). In rev-vdW-DF2, 93 differences between them of over 0.3 eV (5.1 on average) were 15% off, and 95% had the right sign. So rev-vdW-DF2 missed our pass mark (0.5 eV and 15%). For 3 that burn two precursors' ligands, the mean absolute error was 5.53 eV (8.9% of the mean size) in rev-vdW-DF2, 4.46 (7.1%) in r²SCAN+rVV10, 5.67 (9.1%) in optB88-vdW and 4.88 (7.8%) in RPBE. So rev-vdW-DF2 missed our pass mark (the same).", "Against 15 barriers of small molecules on Ru, Rh, Ir and NiAl, derived from measurements (three are those of functionals that match molecular beams, one of them RPBE), the mean absolute error was 0.41 eV (46% of the mean size) in rev-vdW-DF2, 0.50 (55%) in r²SCAN+rVV10, 0.35 (39%) in optB88-vdW and 0.16 (18%) in RPBE. On average rev-vdW-DF2 put the 7 from the gas 0.56 eV (77%) too low, the 5 splittings on the surface 0.29 eV (31%) too low and the 3 recombinations 0.28 eV (22%) too high. In rev-vdW-DF2, 29 differences between them of over 0.2 eV (0.87 on average) were 58% off, and 86% had the right sign. So rev-vdW-DF2 missed our pass mark (0.2 eV and 25%, with differences under 50% off and 85% right in sign). RPBE met it. Trends between faces are barely tested. No measured case had a halogen, a precursor or a large ligand, or was on Mo or a silicide.", "Against 9 binding energies of H, O and small molecules on Ru, Rh and Ir, derived from measurements, the mean absolute error was 0.33 eV (29% of the mean size) in rev-vdW-DF2, 0.49 (43%) in r²SCAN+rVV10, 0.33 (29%) in optB88-vdW and 0.29 (25%) in RPBE. In rev-vdW-DF2, all of them were too strong. RPBE's error is mostly that of NH₃ and two alkanes, which it binds too weakly or not at all. In rev-vdW-DF2, 7 differences between them of over 0.2 eV (0.61 on average) were 25% off, and 100% had the right sign. So rev-vdW-DF2 missed our pass mark (0.2 eV and 25%, with differences under 50% off and 85% right in sign). Trends between faces are barely tested. No measured case had a halogen, a precursor or a large ligand, or was on Mo or a compound."], "this_network": {"fragments": 39, "steps": {"with a saddle": 57, "with no saddle on their lowest proposed path": 1, "with an estimated top": 1, "dropped, since a fragment of theirs falls apart by itself": 2}, "layers": 11}, "how_steps_are_given": "Each functional's list is the reaction energy and the barrier (electronic, in eV), and log10 of the rate constant per second at 200, 300 and 400 °C. All are for the bare face, and count from reactants that lie apart, so crowding changes them. A rate is the constant times each reactant's coverage, and a landing's is for one site at its dose's pressure. The bonds and the prefactor are rev-vdW-DF2's, and the prefactor goes with the electronic barrier at 300 °C. The lists of fastest steps rank only scissions, chosen transfers and desorption, and not additions or most other reverse steps, which may be faster.", "cycle": {"simulation": "rev-vdW-DF2's at 400 °C", "outcome": "no growth of TiAl, with solid TiC favoured", "route": "A closed route for one unit of film, which doesn't run at any useful rate. It's pieced together from the commonest steps in any of that simulation's cycles, with a preference for taking up a co-reactant and for ordinary by-products.", "net": {"reaction": "3 Al(C2H5)3(g) + TiF4(g) → TiAl(s) + 2 Al(C2H5)F2(g) + 7 C2H4(g) + 7/2 H2(g)", "electronic energy, and free energy at 200, 300 and 400 °C with each gas at 1 bar, in eV": {"rev-vdW-DF2": [5.63, -0.65, -1.75, -2.85], "r²SCAN+rVV10": [6.46, 0.18, -0.93, -2.02], "optB88-vdW": [5.66, -0.61, -1.72, -2.82], "RPBE": [5.1, -1.18, -2.28, -3.38]}, "agreement": "The functionals agree on the sign at 300 °C, where they differ by up to 1.35 eV, or 81% of its mean size.", "by_other_methods": {"about": "Enthalpy at 298 K, partly from measurement. The gases and the solid's free atoms are in each method, in Gaussians, with rev-vdW-DF2's vibrations. The atoms condense by their elements' measured enthalpies of sublimation (CRC Handbook, 2000), and a compound forms from its elements in rev-vdW-DF2. It has no spin–orbit coupling, whose lowering of a heavy atom would put deposition further downhill. No rate or simulation uses it. Against the tabulated enthalpies of 12 reductions of gaseous halides and oxides by H₂, the mean absolute error was 0.46 eV (20% of the mean size) in ωB97M-V, 0.55 (23%) in ωB97M(2) and 0.35 (15%) in CCSD(T). So ωB97M-V missed our pass mark (0.5 eV and 15%). On the 26 reactions by which the slabs' methods were checked, the mean absolute error was 0.72 eV (21% of the mean size) in ωB97M-V, 0.85 (25%) in ωB97M(2) and 0.32 (9.4%) in CCSD(T). On the 3 that burn ligands, the mean absolute error was 1.68 eV (2.7% of the mean size) in ωB97M-V, 1.68 (2.7%) in ωB97M(2) and 0.32 (2.1%) in CCSD(T) (on the 1 that gave a value). No scored case had Rh or Ir.", "enthalpy_at_25_°C_eV": {"CCSD(T)": 3.94, "ωB97M-V": 4.38, "ωB97M(2)": 4.61}}}, "doses": [{"dose": "TiF4", "sum": "TiAl2(s) + TiF4(g) + 2 Al(C2H5)* → 2 TiAl(s) + 2 Al(C2H5)F2(g)", "steps": [{"step": "TiF4(g) → TiF4*", "rev-vdW-DF2": [-2.5, 0.0, 3.9, 3.8, 3.8], "r²SCAN+rVV10": [-2.9, 0.0, 3.9, 3.8, 3.8], "optB88-vdW": [-2.66, 0.0, 3.9, 3.8, 3.8], "RPBE": [-1.49, 0.0, 3.9, 3.8, 3.8]}, {"step": "TiF4* → TiF3* + F*", "rev-vdW-DF2": [0.86, 1.06, 2.3, 4.3, 5.7], "r²SCAN+rVV10": [1.01, 1.24, 0.4, 2.7, 4.3], "optB88-vdW": [0.87, 1.08, 2.2, 4.2, 5.6], "RPBE": [0.8, 1.0, 3.0, 4.8, 6.1], "bonds_at_the_saddle": "Ti–F 3.14 Å", "log10_prefactor": 13.6}, {"step": "TiF3* → TiF2* + F*", "rev-vdW-DF2": [0.47, 0.72, 5.5, 6.9, 7.8], "r²SCAN+rVV10": [0.57, 0.88, 3.8, 5.5, 6.6], "optB88-vdW": [0.47, 0.72, 5.6, 6.9, 7.8], "RPBE": [0.46, 0.64, 6.4, 7.6, 8.4], "bonds_at_the_saddle": "Ti–F 3.17 Å", "log10_prefactor": 13.2}, {"step": "TiF2* → TiF* + F*", "rev-vdW-DF2": [0.84, 1.14, 0.9, 3.1, 4.5], "r²SCAN+rVV10": [0.99, 1.35, -1.3, 1.3, 3.0], "optB88-vdW": [0.85, 1.13, 1.1, 3.2, 4.6], "RPBE": [0.74, 1.11, 1.3, 3.4, 4.8], "bonds_at_the_saddle": "Ti–F 3.13 Å", "log10_prefactor": 13.1}, {"step": "TiAl2(s) → TiAl(s) + Al*", "reaction_energy_eV": {"rev-vdW-DF2": 0.72, "r²SCAN+rVV10": 0.83, "optB88-vdW": 0.69, "RPBE": 0.77}}, {"step": "TiF* → Ti* + F*", "rev-vdW-DF2": [0.75, 1.03, 1.3, 3.2, 4.5], "r²SCAN+rVV10": [0.87, 1.2, -0.5, 1.7, 3.3], "optB88-vdW": [0.73, 1.01, 1.6, 3.4, 4.7], "RPBE": [0.93, 1.14, 0.2, 2.3, 3.7], "bonds_at_the_saddle": "Ti–F 3.19 Å", "log10_prefactor": 12.3}, {"step": "Al(C2H5)* + F* → Al(C2H5)F*", "times": "2", "rev-vdW-DF2": [-0.31, 0.11, 11.5, 11.7, 11.8], "r²SCAN+rVV10": [-0.37, 0.14, 11.1, 11.3, 11.5], "optB88-vdW": [-0.33, 0.08, 11.7, 11.9, 12.0], "RPBE": [-0.31, 0.01, 12.6, 12.6, 12.6], "bonds_at_the_saddle": "Al–F 3.68 Å", "log10_prefactor": 12.6}, {"step": "Al(C2H5)F* + F* → Al(C2H5)F2*", "times": "2", "rev-vdW-DF2": [-0.42, 0.18, 10.8, 11.2, 11.4], "r²SCAN+rVV10": [-0.49, 0.22, 10.4, 10.8, 11.1], "optB88-vdW": [-0.45, 0.17, 10.9, 11.3, 11.5], "RPBE": [-0.44, 0.13, 11.4, 11.6, 11.8], "bonds_at_the_saddle": "Al–F 3.15 Å", "log10_prefactor": 12.7}, {"step": "Al(C2H5)F2* → Al(C2H5)F2(g)", "times": "2", "rev-vdW-DF2": [1.97, 1.97, -2.4, 1.1, 3.6], "r²SCAN+rVV10": [2.26, 2.26, -5.5, -1.4, 1.4], "optB88-vdW": [2.01, 2.01, -2.8, 0.8, 3.3], "RPBE": [1.24, 1.24, 5.3, 7.5, 9.0], "log10_prefactor": 18.4}, {"step": "Ti* → Ti(s)", "reaction_energy_eV": {"rev-vdW-DF2": -0.58, "r²SCAN+rVV10": -0.61, "optB88-vdW": -0.57, "RPBE": -0.46}}, {"step": "3 Ti(s) + Al* → Ti3Al(s)", "times": "1/3", "reaction_energy_eV": {"rev-vdW-DF2": -1.37, "r²SCAN+rVV10": -1.55, "optB88-vdW": -1.34, "RPBE": -1.4}}, {"step": "1/2 Ti3Al(s) + Al* → 3/2 TiAl(s)", "times": "2/3", "reaction_energy_eV": {"rev-vdW-DF2": -0.91, "r²SCAN+rVV10": -1.05, "optB88-vdW": -0.88, "RPBE": -0.95}}]}, {"dose": "Al(C2H5)3", "sum": "TiAl(s) + 3 Al(C2H5)3(g) → TiAl2(s) + 2 Al(C2H5)* + 7 C2H4(g) + 7/2 H2(g)", "steps": [{"step": "Al(C2H5)3(g) → Al(C2H5)3*", "times": "3", "rev-vdW-DF2": [-1.15, 0.0, 4.9, 4.8, 4.8], "r²SCAN+rVV10": [-1.34, 0.0, 4.9, 4.8, 4.8], "optB88-vdW": [-1.14, 0.0, 4.9, 4.8, 4.8], "RPBE": [0.12, 0.12, -3.0, -2.5, -2.2]}, {"step": "Al(C2H5)3* → Al(C2H5)* + 2 C2H5*, with no saddle by assumption", "times": "3", "note": "Many starts of Al(C2H5)3* fell apart as they relaxed on the learned potential PET-MAD, so the simulation lets it split and rejoin with no saddle, beside any path that has one. DFT didn't test that.", "reaction_energy_eV": {"rev-vdW-DF2": -0.31, "r²SCAN+rVV10": -0.2, "optB88-vdW": -0.34, "RPBE": -0.72}}, {"step": "Al(C2H5)* → Al* + C2H5*", "rev-vdW-DF2": [1.05, 1.17, 0.3, 2.4, 3.9], "r²SCAN+rVV10": [1.23, 1.34, -1.5, 0.9, 2.6], "optB88-vdW": [1.02, 1.17, 0.3, 2.4, 3.9], "RPBE": [1.11, 1.31, -1.2, 1.2, 2.9], "bonds_at_the_saddle": "Al–C 2.77 Å", "log10_prefactor": 12.7}, {"step": "C2H5* → C2H4* + H*", "times": "7", "rev-vdW-DF2": [0.22, 0.95, 3.5, 5.0, 6.1], "r²SCAN+rVV10": [0.14, 0.97, 3.3, 4.9, 6.0], "optB88-vdW": [0.35, 1.0, 2.9, 4.6, 5.7], "RPBE": [0.82, 1.17, 1.2, 3.1, 4.5], "bonds_at_the_saddle": "C–H 1.50 Å", "log10_prefactor": 13.4}, {"step": "C2H4* → C2H4(g)", "times": "7", "rev-vdW-DF2": [0.31, 0.31, 13.0, 13.1, 13.1], "r²SCAN+rVV10": [0.42, 0.42, 12.7, 13.1, 13.1], "optB88-vdW": [0.23, 0.23, 13.0, 13.1, 13.1], "RPBE": [-0.53, 0.0, 13.0, 13.1, 13.1], "log10_prefactor": 15.8}, {"step": "2 H* → H2*", "times": "7/2", "rev-vdW-DF2": [1.09, 1.64, -3.6, -0.4, 1.8], "r²SCAN+rVV10": [1.23, 1.78, -5.1, -1.7, 0.7], "optB88-vdW": [1.04, 1.61, -3.3, -0.1, 2.0], "RPBE": [0.81, 1.47, -1.8, 1.0, 3.1], "bonds_at_the_saddle": "H–H 0.78 Å", "log10_prefactor": 14.0}, {"step": "H2* → H2(g)", "times": "7/2", "rev-vdW-DF2": [0.05, 0.05, 11.7, 11.6, 11.5], "r²SCAN+rVV10": [0.04, 0.04, 11.8, 11.7, 11.6], "optB88-vdW": [0.06, 0.06, 11.6, 11.5, 11.5], "RPBE": [0.0, 0.0, 12.2, 12.0, 11.9], "log10_prefactor": 12.0}, {"step": "TiAl(s) + Al* → TiAl2(s)", "reaction_energy_eV": {"rev-vdW-DF2": -0.72, "r²SCAN+rVV10": -0.83, "optB88-vdW": -0.69, "RPBE": -0.77}}]}]}, "competing_reactions": {"fastest_steps_of_each_reactant_and_ligand": {"TiF4*": [{"step": "TiF4* + Al* → TiF3* + AlF*", "note": "Its top is the highest of several saddles.", "rev-vdW-DF2": [0.04, 0.4, 8.6, 9.4, 9.9], "r²SCAN+rVV10": [0.05, 0.48, 7.8, 8.7, 9.3], "optB88-vdW": [0.06, 0.42, 8.4, 9.2, 9.7], "RPBE": [-0.15, 0.49, 7.6, 8.5, 9.2], "bonds_at_the_saddle": "Ti–F 1.97 Å, F–Al 2.32 Å", "log10_prefactor": 12.9}, {"step": "TiF4* + Al(C2H5)* + C2H5* → Al(C2H5)2F* + TiF3*", "note": "No minimum was found for Al(C2H5)2*, whose pieces stand for it.", "rev-vdW-DF2": [0.55, 0.63, 5.6, 6.7, 7.5], "r²SCAN+rVV10": [0.55, 0.63, 5.6, 6.8, 7.6], "optB88-vdW": [0.55, 0.63, 5.6, 6.7, 7.5], "RPBE": [0.67, 0.86, 3.2, 4.8, 5.9], "bonds_at_the_saddle": "Ti–F 2.71 Å, Al–F 2.08 Å", "log10_prefactor": 12.3}, {"step": "Al(C2H5)3* + TiF4* → Al(C2H5)3F* + TiF3*", "note": "Its top isn't a converged saddle, but is held where a learned potential's was.", "rev-vdW-DF2": [0.56, 0.84, 4.3, 5.8, 6.9], "r²SCAN+rVV10": [0.76, 1.0, 2.6, 4.4, 5.8], "optB88-vdW": [0.4, 0.73, 5.5, 6.8, 7.8], "RPBE": [0.12, 0.71, 5.6, 7.0, 7.9], "log10_prefactor": 13.2}, {"step": "TiF4* → TiF4(g)", "rev-vdW-DF2": [2.5, 2.5, -8.3, -3.8, -0.7], "r²SCAN+rVV10": [2.9, 2.9, -12.5, -7.2, -3.6], "optB88-vdW": [2.66, 2.66, -9.9, -5.1, -1.8], "RPBE": [1.49, 1.49, 2.5, 5.1, 6.9], "log10_prefactor": 18.2}], "Al(C2H5)3*": [{"step": "Al(C2H5)3* → Al(C2H5)* + 2 C2H5*", "note": "No minimum was found for Al(C2H5)2*, whose pieces stand for it.", "rev-vdW-DF2": [-0.31, 0.02, 12.5, 12.6, 12.6], "r²SCAN+rVV10": [-0.2, 0.03, 12.5, 12.5, 12.6], "optB88-vdW": [-0.34, 0.03, 12.5, 12.5, 12.6], "RPBE": [-0.72, 0.01, 12.7, 12.7, 12.7], "bonds_at_the_saddle": "Al–C 2.30 Å", "log10_prefactor": 12.8}, {"step": "Al(C2H5)3* → Al(C2H5)3(g)", "rev-vdW-DF2": [1.15, 1.15, 7.3, 9.3, 10.7], "r²SCAN+rVV10": [1.34, 1.34, 5.3, 7.6, 9.2], "optB88-vdW": [1.14, 1.14, 7.4, 9.4, 10.7], "RPBE": [-0.12, 0.0, 13.0, 13.1, 13.1], "log10_prefactor": 19.4}, {"step": "Al(C2H5)3* + TiF4* → Al(C2H5)3F* + TiF3*", "values": "as above"}], "C2H5*": [{"step": "C2H5* → CH3CH* + H*", "rev-vdW-DF2": [-0.56, 0.71, 6.6, 7.6, 8.3], "r²SCAN+rVV10": [-0.65, 0.69, 6.7, 7.7, 8.4], "optB88-vdW": [-0.44, 0.87, 4.9, 6.2, 7.1], "RPBE": [-0.04, 1.2, 1.4, 3.3, 4.6], "bonds_at_the_saddle": "C–H 1.50 Å", "log10_prefactor": 13.8}, {"step": "C2H5* → C2H4* + H*", "values": "as above"}, {"step": "C2H5* → CH2* + CH3*", "rev-vdW-DF2": [-0.17, 1.17, 0.8, 2.8, 4.3], "r²SCAN+rVV10": [-0.24, 1.16, 1.0, 3.0, 4.4], "optB88-vdW": [-0.15, 1.25, 0.0, 2.2, 3.7], "RPBE": [0.09, 1.49, -2.6, 0.1, 1.9], "bonds_at_the_saddle": "C–C 2.05 Å", "log10_prefactor": 13.2}]}, "the_precursor_alone": {"about": "One dose and purge of the precursor on the clean face at 400 °C, in rev-vdW-DF2's simulation.", "gases_given_off_less_taken_up_per_nm2": {"TiF3(g)": 20, "TiF4(g)": -16, "AlF(g)": 2.4, "AlF3(g)": 0.27}, "left_on_each_nm2": {"Al*": 0.27, "F*": 0.17, "TiF4*": 0.12, "AlF*": 0.091}, "one_of_its_routes": "1/4 TiAl(s) + TiF4(g) → 5/4 TiF3(g) + 1/4 AlF(g)", "steps": [{"step": "TiF4(g) → TiF4*", "values": "as above"}, {"step": "TiF4* → TiF3* + F*", "values": "as above"}, {"step": "TiF3* → TiF3(g)", "times": "5/4", "rev-vdW-DF2": [2.68, 2.68, -9.5, -4.7, -1.4], "r²SCAN+rVV10": [2.85, 2.85, -11.4, -6.3, -2.7], "optB88-vdW": [2.74, 2.74, -10.2, -5.3, -1.8], "RPBE": [1.83, 1.83, -0.5, 2.7, 5.0], "log10_prefactor": 18.8}, {"step": "TiAl(s) → Ti(s) + Al*", "times": "1/4", "reaction_energy_eV": {"rev-vdW-DF2": 1.06, "r²SCAN+rVV10": 1.22, "optB88-vdW": 1.03, "RPBE": 1.1}}, {"step": "Ti(s) → Ti*", "times": "1/4", "reaction_energy_eV": {"rev-vdW-DF2": 0.58, "r²SCAN+rVV10": 0.61, "optB88-vdW": 0.57, "RPBE": 0.46}}, {"step": "Al* + F* → AlF*", "times": "1/4", "rev-vdW-DF2": [-0.82, 0.07, 11.9, 12.0, 12.1], "r²SCAN+rVV10": [-0.96, 0.08, 11.7, 11.9, 12.0], "optB88-vdW": [-0.81, 0.05, 12.0, 12.2, 12.2], "RPBE": [-0.95, 0.0, 13.0, 13.1, 13.0], "bonds_at_the_saddle": "Al–F 2.91 Å", "log10_prefactor": 12.6}, {"step": "AlF* → AlF(g)", "times": "1/4", "rev-vdW-DF2": [2.1, 2.1, -6.1, -2.4, 0.2], "r²SCAN+rVV10": [2.62, 2.62, -11.6, -6.9, -3.7], "optB88-vdW": [2.02, 2.02, -5.3, -1.7, 0.8], "RPBE": [1.89, 1.89, -3.8, -0.5, 1.8], "log10_prefactor": 16.1}, {"step": "Ti* + F* → TiF*", "times": "1/4", "rev-vdW-DF2": [-0.75, 0.28, 9.9, 10.5, 10.8], "r²SCAN+rVV10": [-0.87, 0.33, 9.4, 10.0, 10.4], "optB88-vdW": [-0.73, 0.27, 10.0, 10.5, 10.9], "RPBE": [-0.93, 0.2, 10.7, 11.1, 11.4], "bonds_at_the_saddle": "Ti–F 3.19 Å", "log10_prefactor": 12.9}, {"step": "TiF* + F* → TiF2*", "times": "1/4", "rev-vdW-DF2": [-0.84, 0.3, 8.8, 9.4, 9.8], "r²SCAN+rVV10": [-0.99, 0.36, 8.2, 8.9, 9.3], "optB88-vdW": [-0.85, 0.28, 9.1, 9.6, 9.9], "RPBE": [-0.74, 0.37, 8.1, 8.8, 9.3], "bonds_at_the_saddle": "Ti–F 3.13 Å", "log10_prefactor": 12.0}, {"step": "TiF2* + F* → TiF3*", "times": "1/4", "rev-vdW-DF2": [-0.47, 0.26, 10.1, 10.6, 10.9], "r²SCAN+rVV10": [-0.57, 0.32, 9.4, 10.0, 10.4], "optB88-vdW": [-0.47, 0.25, 10.2, 10.6, 11.0], "RPBE": [-0.46, 0.18, 10.9, 11.2, 11.5], "bonds_at_the_saddle": "Ti–F 3.17 Å", "log10_prefactor": 12.8}]}, "by_thermodynamics": {"about": "Each reactant's most favourable overall reaction by itself or with the film, whatever its rate, among the calculated solids and this network's gases, by rev-vdW-DF2's free energy at 300 °C.", "TiF4": {"reaction": "5/2 TiAl(s) + TiF4(g) → 7/6 Ti3Al(s) + 4/3 AlF3(s)", "electronic energy, and free energy at 200, 300 and 400 °C with each gas at 1 bar, in eV": {"rev-vdW-DF2": [-2.31, -1.17, -0.95, -0.74], "r²SCAN+rVV10": [-2.84, -1.7, -1.48, -1.27], "optB88-vdW": [-2.74, -1.61, -1.39, -1.17], "RPBE": [-0.8, 0.34, 0.56, 0.78]}, "agreement": "The functionals disagree on the sign at 300 °C, where they differ by up to 2.04 eV, or 186% of its mean size."}, "Al(C2H5)3": {"reaction": "28 TiAl(s) + Al(C2H5)3(g) → 29/2 TiAl2(s) + 15/2 TiH2(s) + 6 TiC(s)", "electronic energy, and free energy at 200, 300 and 400 °C with each gas at 1 bar, in eV": {"rev-vdW-DF2": [-17.39, -15.99, -15.47, -14.96], "r²SCAN+rVV10": [-18.5, -17.09, -16.57, -16.07], "optB88-vdW": [-17.31, -15.91, -15.38, -14.88], "RPBE": [-11.81, -10.41, -9.89, -9.38]}, "agreement": "The functionals agree on the sign at 300 °C, where they differ by up to 6.68 eV, or 47% of its mean size."}}, "decomposition_in_the_gas": {"method": "Single points in Gaussian bases in our DFT code, on PBE0-D3(BJ) structures, for the single steps that a search with the learned potential OrbMol-v2 found likeliest. Saddles have transition-state theory's rates, and bonds that break without one a ceiling, from rejoining at every collision. The rates are for 10 Pa of the vapour in 100 Pa of N2, and are forward ones alone, so less is lost where the products rejoin. Surfaces, chains and routes of several steps aren't counted, and can be far faster. Against 5 measured rates of silanes' and aluminium alkyls' eliminations at high pressure, the rates were off by a mean factor of 18.1 in ωB97M-V, 19.8 in PBE0-D3(BJ) and 86.0 in r²SCAN-D4. As free-energy barriers, in ωB97M-V, 8 differences between them of over 0.2 eV (0.68 on average) were 29% off, and 100% had the right sign. So ωB97M-V missed our pass mark (tenfold, with differences under 50% off and 85% right in sign). No transition metal's rate was checked, nor the slowing at low pressure. These rates aren't in the simulation.", "TiF4": {"fastest_at_400_°C": "TiF4 → TiF3 + F", "log10 of a ceiling on the calculated channels' forward rate per second at 200, 300 and 400 °C": {"ωB97M-V": [-42.3, -32.2, -25.2], "PBE0-D3(BJ)": [-42.5, -32.3, -25.3], "r²SCAN-D4": [-46.8, -35.9, -28.3], "ωB97M(2)": [-43.5, -33.2, -26.0], "CCSD(T)": [-43.4, -33.1, -26.0]}}, "Al(C2H5)3": {"fastest_at_400_°C": "Al(C2H5)3 → AlH(C2H5)2 + C2H4", "log10 of the calculated channels' forward rate per second at 200, 300 and 400 °C": {"ωB97M-V": [-1.5, 1.0, 2.8], "PBE0-D3(BJ)": [-0.8, 1.6, 3.3], "r²SCAN-D4": [0.5, 2.6, 4.2], "ωB97M(2)": [-2.0, 0.6, 2.4], "CCSD(T)": [-1.8, 0.8, 2.6]}}}}, "simulated_growth": {"about": "Simulated every 25 °C. Growth is the metal's atoms a nm² in the last cycle, and counts from 0.15. It's unlimited, as in chemical vapour deposition, if it's over 30 or if a dose of the precursor by itself still deposits over a quarter as much after 200 to 1,900 s of it, on the shared steps, which lack any traps or routes that this cycle's add. That deposit may then still be changing, by tenfold or more. What one reactant deposits otherwise is named at about that share, and etching is a net loss of the metal. Such rates assume an endless supply of gas. Self-limited growth needn't be saturated, since the cycle may clear the residues that stop a reactant by itself. A window is where growth is self-limited, the metal's share of the deposit is within 9 at.% of the film's, the precursor doesn't go on depositing with its residues, and no foreign solid is named. One is named only if it's favoured at the end of every dose (in unlimited growth, of the precursor's), among the elements and the incomplete set of compounds, nearly all binary, that were calculated. The face also has to hold over one atom a nm² of each of its foreign elements, even if only in whole ligands, so a solid may be favoured within a window too. Of several, the one that gains most for each of its atoms is named, though another may be more stable. All four functionals put every checked deposition from a halide, a carbonyl or RuO4 too far uphill, by about half of its enthalpy's mean size, so a lack of growth, or etching, may be false even where they agree.", "doubt": "AlF or AlF3 or TiF3 leaves as fast as its vapour pressure in the model allows at 275 to 300 and 375 °C in rev-vdW-DF2; 375 to 450 and 500 to 600 °C in r²SCAN+rVV10; 325 to 400 °C in optB88-vdW. That rate is an upper bound, and the pressure can be several powers of ten off, so any etching, onset or end of growth there is unsure. Up to 400 °C the film is etched as TiF3 in only some functionals (250 to 400 °C in RPBE), so that may be their error. At 250 °C that gas's vapour pressure is about 1e-7 Pa in rev-vdW-DF2, 1e-10 Pa in r²SCAN+rVV10, 1e-9 Pa in optB88-vdW and 1e1 Pa in RPBE. Near or below the simulated amounts of C*, DFT's layers rebuild the face or react, so their saturation is unsure, and a real face may go on reacting.", "rev-vdW-DF2": {"outcomes": {"50 to 425 °C": "no growth of TiAl, with solid TiC favoured", "450 to 500 °C": "no growth of TiAl, with solid TiC favoured; the co-reactant by itself, from the clean face, goes on depositing its own metal", "525 to 575 °C": "growth, off the film's composition, with solid TiC favoured; a dose converts or removes nearly all of the main solid within reach, so the amounts may depend on that assumed depth; the co-reactant by itself, from the clean face, goes on depositing its own metal", "600 to 650 °C": "growth, off the film's composition, with solid C favoured; a dose converts or removes nearly all of the main solid within reach, so the amounts may depend on that assumed depth; the co-reactant by itself, from the clean face, goes on depositing its own metal"}, "°C": [100, 150, 200, 250, 300, 350, 400], "Ti in a cycle": [0.025, 0.12, 0, 0, 0, 0, 0], "Al in a cycle": [-0.01, 0.039, 0, 0.013, 0, 0, 0], "Ti from the precursor alone": [0, 0, 0, -0.0072, -0.14, "etches all within reach", "etches all within reach"], "still_changing_in_the_last_cycle": "125 °C", "earlier_cycles_that_did_grow_where_the_last_doesn't,_if_ten_or_more": {"150 °C": 36}, "at_400_°C_where_the_cycles_give_no_growth": {"left_on_each_nm2": {"C*": 12, "Al(C2H5)*": 1.0, "Al*": 0.22, "H*": 0.085}, "most_limiting_step": "C2H5* → C2H4* + H*, in the dose and purge of Al(C2H5)3. Its barrier on the bare face is 0.95 eV. Made ten times faster both ways, it raises the growth a few cycles later from 0.0019 to 0.011, the most of 26 tried that pile up no residue. Over the last 20 of 200 more cycles the mean growth is 0.011 with that haste, and 0.0019 without."}}, "r²SCAN+rVV10": {"outcomes": {"50 to 500 °C": "no growth of TiAl, with solid TiC favoured", "525 to 575 °C": "no growth of TiAl, with solid TiC favoured; the co-reactant by itself, from the clean face, goes on depositing its own metal", "600 to 650 °C": "no growth of TiAl, with solid TiC favoured; a dose converts or removes nearly all of the main solid within reach, so the amounts may depend on that assumed depth; the co-reactant by itself, from the clean face, goes on depositing its own metal"}, "°C": [100, 150, 200, 250, 300, 350, 400], "Ti in a cycle": [0, 0.017, 0.0099, 0, 0, 0.012, 0.006], "Al in a cycle": [0, 0.026, 0.01, 0, 0, 0.0092, 0.0062], "Ti from the precursor alone": [0, 0, 0, 0, -0.0075, 0], "still_changing_in_the_last_cycle": "175 °C", "at_400_°C_where_the_cycles_give_no_growth": {"left_on_each_nm2": {"C*": 12, "Al(C2H5)*": 0.95, "H*": 0.14}, "most_limiting_step": "C2H2* → C2H2(g), in the dose and purge of Al(C2H5)3. Its barrier on the bare face is 2.85 eV. Made ten times faster both ways, it raises the growth a few cycles later from 0.006 to 0.29, the most of 23 tried that pile up no residue. Over the last 20 of 200 more cycles the mean growth is 0.3 with that haste, and 0.006 without."}}, "optB88-vdW": {"outcomes": {"50 to 125 °C": "no growth of TiAl, with solid TiC favoured", "150 °C": "self-limited growth, off the film's composition, with solid TiC favoured", "175 to 300 °C": "no growth of TiAl, with solid TiC favoured", "325 to 375 °C": "self-limited growth, with solid TiC favoured", "400 °C": "no growth of TiAl, with solid TiC favoured", "425 to 475 °C": "no growth of TiAl, with solid TiC favoured; a dose converts or removes nearly all of the main solid within reach, so the amounts may depend on that assumed depth; the co-reactant by itself, from the clean face, goes on depositing its own metal", "500 to 550 °C": "growth, off the film's composition, with solid TiC favoured; a dose converts or removes nearly all of the main solid within reach, so the amounts may depend on that assumed depth; the co-reactant by itself, from the clean face, goes on depositing its own metal", "575 to 625 °C": "growth, off the film's composition, with solid C favoured; a dose converts or removes nearly all of the main solid within reach, so the amounts may depend on that assumed depth; the co-reactant by itself, from the clean face, goes on depositing its own metal", "650 °C": "the cycles deposit an excess of the co-reactant's metal, off the film's composition, with solid C favoured; a dose converts or removes nearly all of the main solid within reach, so the amounts may depend on that assumed depth; the co-reactant by itself, from the clean face, goes on depositing its own metal"}, "°C": [100, 150, 200, 250, 300, 350, 400], "Ti in a cycle": [0.035, 0.18, 0, 0.024, 0.095, 0.35, 0.0085], "Al in a cycle": [0, 0.069, 0.03, 0.024, 0.096, 0.36, 0.011], "Ti from the precursor alone": [0, 0, 0, -0.05, 0, "etches all within reach", "etches all within reach"], "atoms from Al(C2H5)3 alone, in one dose after a long exposure of the clean face": [0, 0.011, 0, 0.0054, 0, 0, 0.062], "still_changing_in_the_last_cycle": "125 °C", "earlier_cycles_that_did_grow_where_the_last_doesn't,_if_ten_or_more": {"125 °C": 23}, "at_125_°C_where_the_cycles_give_no_growth": {"left_on_each_nm2": {"C*": 8.0, "H*": 6.5, "Al(C2H5)*": 4.6, "CH2*": 0.47}, "most_limiting_step": "None was confirmed. Making Ti(C2H5)F3* + H* → TiF3* + C2H6* ten times faster both ways raises the growth a few cycles later from 0.076 to 0.15, the most of 22 tried that pile up no residue, but that gain fades. Over the last 20 of 200 more cycles the mean growth is 0.02 with that haste, and 0.049 without. No other step was followed so long."}}, "RPBE": {"outcomes": {"50 to 100 °C": "no growth of TiAl", "125 to 225 °C": "no growth of TiAl, with solid TiC favoured", "250 to 325 °C": "etching, with solid TiC favoured", "350 °C": "etching, with solid C favoured; a dose converts or removes nearly all of the main solid within reach, so the amounts may depend on that assumed depth", "375 to 650 °C": "etching, with solid C favoured; a dose converts or removes nearly all of the main solid within reach, so the amounts may depend on that assumed depth; the co-reactant by itself, from the clean face, goes on depositing its own metal"}, "°C": [100, 150, 200, 250, 300, 350, 400], "Ti in a cycle": [0, 0.017, -0.077, -0.33, -1.7, -7.5, -7.5], "Al in a cycle": [0, -0.048, -0.082, -0.33, -1.7, -7.5, -7.5], "Ti from the precursor alone": [0, -0.0083, -0.052, "etches all within reach", "etches all within reach", "etches all within reach", "etches all within reach"], "atoms from Al(C2H5)3 alone, in one dose after a long exposure of the clean face": [0, 0.0053, 0.0098, 0.02, 0.044, 0.14, 0.22], "still_changing_in_the_last_cycle": "125 °C", "where_the_film_loses_almost_only_Al,_which_can't_last": "175 °C", "at_225_°C_where_the_cycles_give_no_growth": {"left_on_each_nm2": {"C*": 3.1, "CH*": 0.57, "H*": 0.54, "CHC*": 0.51}}}, "rev-vdW-DF2, if every adsorbate crowds every other": {"50 to 75 °C": "no growth of TiAl, with solid AlF3 favoured", "100 to 375 °C": "no growth of TiAl, with solid TiC favoured", "400 to 425 °C": "no growth of TiAl, with solid TiC favoured; the co-reactant by itself, from the clean face, goes on depositing its own metal", "450 °C": "etching, with solid TiC favoured; a dose converts or removes nearly all of the main solid within reach, so the amounts may depend on that assumed depth; the co-reactant by itself, from the clean face, goes on depositing its own metal", "475 to 525 °C": "etching, with solid C favoured; a dose converts or removes nearly all of the main solid within reach, so the amounts may depend on that assumed depth; the co-reactant by itself, from the clean face, goes on depositing its own metal", "550 to 650 °C": "etching; a dose converts or removes nearly all of the main solid within reach, so the amounts may depend on that assumed depth; the co-reactant by itself, from the clean face, goes on depositing its own metal"}, "rev-vdW-DF2, if a metal atom can join or leave the film with one halogen, as at a kink": {"50 to 425 °C": "no growth of TiAl, with solid TiC favoured", "450 to 500 °C": "no growth of TiAl, with solid TiC favoured; the co-reactant by itself, from the clean face, goes on depositing its own metal", "525 to 575 °C": "growth, off the film's composition, with solid TiC favoured; a dose converts or removes nearly all of the main solid within reach, so the amounts may depend on that assumed depth; the co-reactant by itself, from the clean face, goes on depositing its own metal", "600 to 650 °C": "growth, off the film's composition, with solid C favoured; a dose converts or removes nearly all of the main solid within reach, so the amounts may depend on that assumed depth; the co-reactant by itself, from the clean face, goes on depositing its own metal"}}, "one_simulated_cycle": {"about": "Cycle 40 of rev-vdW-DF2's simulation at 400 °C, on each nm². Only the largest amounts are given.", "doses": [{"dose": "TiF4", "gases_given_off_less_taken_up": {"TiF4(g)": -1.7, "TiF3(g)": 1.7, "Al(C2H5)F2(g)": 0.57, "AlF(g)": 0.34, "Al(C2H5)2F(g)": 0.19, "H2(g)": 0.064, "C2H4(g)": 0.056}, "left_after_its_purge": {"C*": 12, "Al*": 0.2}, "change_in_solids": {"TiAl(s)": 0.087, "TiAl2(s)": -0.083}}, {"dose": "Al(C2H5)3", "gases_given_off_less_taken_up": {"C2H4(g)": 2.3, "H2(g)": 1.2, "Al(C2H5)3(g)": -1.1, "C2H2(g)": 0.068}, "left_after_its_purge": {"C*": 12, "Al(C2H5)*": 1.0, "Al*": 0.22, "H*": 0.085}, "change_in_solids": {"TiAl(s)": -0.086, "TiAl2(s)": 0.083}}]}, "simulated_window_up_to_400_°C": {"rev-vdW-DF2": "none", "r²SCAN+rVV10": "none", "optB88-vdW": "none", "RPBE": "none", "agreement": "No functional has one.", "rev-vdW-DF2, if every adsorbate crowds every other": "none", "rev-vdW-DF2, if a metal atom can join or leave the film with one halogen, as at a kink": "none", "self-limited growth, without the window's other conditions": {"rev-vdW-DF2": "none", "r²SCAN+rVV10": "none", "optB88-vdW": "150 and 325 to 375 °C", "RPBE": "none"}}}